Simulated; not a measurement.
{"formula": "Nb4Cr2Ga3C3", "space_group": "C2/c", "property": "orbital make-up of the electronic states", "method": {"name": "r²SCAN, with Löwdin's projections of the states", "program": "our DFT code", "known_error": "In our tests on 61 crystals, our DFT code and VASP agreed within 0.05 eV on a centre and 1 point on a share nine times in ten, but another choice of orbitals often changes a share by 10 to 60% of itself, and typically moves a centre by 0.1 eV, or by 0.3 for an early metal's d and 0.7 for a metal's p."}, "notes": ["Our DFT code projects the states on free atoms' orbitals, made orthogonal by Löwdin's method, and our own script averages over energy, so counts and shares are approximate.", "A shell's centre is the mean energy of the middle 80% of its filled states, over all its element's atoms, and its marks are the means around their 10% and 90% points. Its count includes its share of the bonds, so a formally empty shell has one too.", "Energies are from the Fermi level, and states are counted down to −17 eV. A shell may have gaps between its marks, so its centre is a mean and needn't be a level. Weight in a distant band can pull a mark far out, and the centre too.", "Densities of states are of both spins, and are converged to about 5%, except beside narrow peaks and in dips. Those at the Fermi level are averaged over about 0.1 eV, so beside a steep edge they take in its tail.", "The rest of the states lies in shells that aren't named, such as most elements' outer s, or in no orbital, as between the atoms. Most metals' empty p shells aren't projected on, so their neighbours' counts and shares take in part of that weight.", "The remaining notes are on the crystal's structure and ground state.", "r²SCAN puts the magnetic metals Cr, Fe and Co too low in energy beside many of their compounds, so one that has been made can seem unstable, most of all where that element is among its competing phases.", "r²SCAN can give a metal moments that are too large, or that the real one lacks, and can choose the wrong order."], "caution": "The crystal's structure or ground state is in some doubt; see the notes after the results.", "values": {"filled_shells": {"Nb 4d": {"electrons_per_atom": 4.1, "centre_eV": -3.27, "lower_mark_eV": null, "upper_mark_eV": -0.6}, "Cr 3d": {"electrons_per_atom": 5.0, "centre_eV": -2.4, "lower_mark_eV": -5.6, "upper_mark_eV": -0.4}, "Ga 4s": {"electrons_per_atom": 1.1, "centre_eV": -6.59, "lower_mark_eV": -9.2, "upper_mark_eV": -3.3}, "Ga 4p": {"electrons_per_atom": 2.2, "centre_eV": -3.14, "lower_mark_eV": null, "upper_mark_eV": -1.2}, "C 2p": {"electrons_per_atom": 3.2, "centre_eV": -4.58, "lower_mark_eV": -6.0, "upper_mark_eV": -2.9}}, "states_at_the_fermi_level_per_eV_per_atom": 0.31, "mean_states_per_eV_per_atom_in_ranges_from_the_fermi_level": {"−1.5 to 0 eV": 0.47, "−0.3 to 0 eV": 0.49, "0 to 0.3 eV": 0.28, "0 to 1.5 eV": 0.48}, "shares_at_the_fermi_level_percent": {"Nb 4d": 47, "Cr 3d": 36, "Ga 4p": 8, "C 2p": 5, "Ga 4s": 2, "the rest": 3}, "states_at_the_fermi_level_per_eV_per_atom_of_its_element": {"Nb 4d": 0.43, "Cr 3d": 0.67, "Ga 4s": 0.02, "Ga 4p": 0.094, "C 2p": 0.063}}, "structure": {"cell": {"a": 9.329, "b": 5.385, "c": 13.333, "beta": 103.53}, "sites": [["Nb", "8f", 0.1134, 0.0855, 0.0916], ["Nb", "8f", 0.2206, 0.083, 0.4085], ["Cr", "8f", 0.0546, 0.4172, 0.916], ["Ga", "4e", 0, 0.882, 0.25], ["Ga", "8f", 0.1486, 0.4348, 0.2504], ["C", "4c", 0.25, 0.25, 0], ["C", "8f", 0.0819, 0.2539, 0.5001]], "relaxed_in": "r²SCAN", "starting_structure": "a calculated one from the Open Quantum Materials Database"}, "ground_state": {"method": "r²SCAN", "program": "our DFT code", "energy_above_hull_meV_per_atom": 65, "magnetic_order": "antiferromagnetic"}, "notes_on_the_results": {"notes": ["Part of Nb 4d lies far down, among the s bands, which pull its lower mark down to −8.0 eV, so that isn't given as a value.", "Part of Ga 4p lies far down, among the s bands, which pull its lower mark down to −7.6 eV, so that isn't given as a value.", "Within 1.5 eV of the Fermi level the density of states, per eV and atom and averaged over about 0.1 eV, is highest (0.68) at the upper end of that range. Within 1.5 eV of the Fermi level it is lowest (0.25) at +0.10 eV.", "The remaining notes are on the crystal's structure and ground state.", "Against the structure on which the magnetic orders were first compared, the lowest one's relaxation strains the crystal by up to 1.5% and shifts atoms by up to 0.04 Å."]}, "run_times": {"this_property": ["Our DFT code, r²SCAN single point with density of states (24 atoms, 8×8×8 k-mesh, 15×15×15 k-mesh for the density of states, spin-polarised): 34 min on 16 vCPUs (Intel Xeon)."]}}